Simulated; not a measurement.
{"formula": "ZrTi3Cu2", "space_group": "P4mm", "property": "plasma frequency and Fermi velocity", "method": {"name": "r²SCAN", "program": "The DFT code and BoltzTraP2 26.3.1", "known_error": "In our tests on 28 metals, its plasma frequencies missed the measured ones by 13% in the median and were mostly too high, most of all in the magnets Fe and FeSn, at 1.7 and 2.6 times the measured."}, "notes": ["BoltzTraP2 interpolated the bands from 480 irreducible k-points. The sums over the Fermi surface are at 300 K, without spin–orbit coupling. The plasma frequency is Drude's, unscreened. All electrons are taken to have one mean free path λ, which isn't calculated. Correlations that make electrons heavier are left out."], "values": {"plasma_frequency_eV": 2.99, "rms_fermi_velocity_1e5_m_per_s": 3.34, "resistivity_times_mean_free_path_1e-16_ohm_m2": 19.6, "lowest_plasma_frequency_eV": 2.22, "highest_plasma_frequency_eV": 3.32, "resistivity_times_mean_free_path_along_best_axis_1e-16_ohm_m2": 16.1, "resistivity_times_mean_free_path_along_worst_axis_1e-16_ohm_m2": 35.0}, "structure": {"cell": {"a": 3.01, "c": 10.715}, "sites": [["Zr", "1a", 0, 0, 0], ["Ti", "1a", 0, 0, 0.3302], ["Ti", "1b", 0.5, 0.5, 0.4993], ["Ti", "1b", 0.5, 0.5, 0.805], ["Cu", "1a", 0, 0, 0.6527], ["Cu", "1b", 0.5, 0.5, 0.1859]], "relaxed_in": "r²SCAN", "starting_structure": "a calculated one from the Open Quantum Materials Database"}, "ground_state": {"method": "r²SCAN", "program": "dft", "energy_above_hull_meV_per_atom": 16, "magnetic_order": "none"}, "notes_on_the_results": {"notes": ["The plasma frequency is 3.32 eV in the ab plane and 2.22 along c, with a root mean square of 2.99. On their own k-mesh, these sums have 0.50 states per eV and atom at the Fermi level.", "The resistivity times λ is 16.1 × 10⁻¹⁶ Ω m² in the ab plane and 35.0 along c, with a harmonic mean of 19.6."]}, "run_times": {"this_property": ["r²SCAN single point with band energies, 4 runs (6 atoms, 486 k-points): from 17 s (bands at 84 k-points) to 37 s (bands at 320 k-points) on 4 vCPUs (AMD EPYC), summing to 1.9 min.", "r²SCAN single point with band energies (6 atoms, 486 k-points, bands at 480 k-points): 13 s on 16 vCPUs (AMD EPYC).", "BoltzTraP2, band interpolation and Boltzmann transport, 3 runs (6 atoms, 6 bands): from 3 s (84 irreducible k-points) to 5 s (480 irreducible k-points) on 4 vCPUs (AMD EPYC), summing to 11 s.", "Together these used 12 vCPU-minutes."]}}